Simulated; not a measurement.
{"formula": "Cu4Au3Al", "space_group": "P4/mmm", "property": "orbital make-up of the electronic states", "method": {"name": "r²SCAN, with Löwdin's projections of the states", "program": "our DFT code", "known_error": "In our tests on 61 crystals, our DFT code and VASP agreed within 0.05 eV on a centre and 1 point on a share nine times in ten, but another choice of orbitals often changes a share by 10 to 60% of itself, and typically moves a centre by 0.1 eV, or by 0.3 for an early metal's d and 0.7 for a metal's p."}, "notes": ["Our DFT code projects the states on free atoms' orbitals, made orthogonal by Löwdin's method, and our own script averages over energy, so counts and shares are approximate.", "A shell's centre is the mean energy of the middle 80% of its filled states, over all its element's atoms, and its marks are the means around their 10% and 90% points. Its count includes its share of the bonds, so a formally empty shell has one too.", "Energies are from the Fermi level, and states are counted down to −12 eV, or −17 for Al 3p. A shell may have gaps between its marks, so its centre is a mean and needn't be a level. Weight in a distant band can pull a mark far out, and the centre too.", "Densities of states are of both spins, and are converged to about 5%, except beside narrow peaks and in dips. Those at the Fermi level are averaged over about 0.1 eV, so beside a steep edge they take in its tail.", "These states are calculated without spin–orbit coupling, which would split Au 5d."], "caution": "Some of these results are doubtful; see the notes after them.", "structure": {"cell": {"a": 3.138, "c": 11.435}, "sites": [["Cu", "2g", 0, 0, 0.1286], ["Cu", "2g", 0, 0, 0.3888], ["Au", "1c", 0.5, 0.5, 0], ["Au", "2h", 0.5, 0.5, 0.2584], ["Al", "1d", 0.5, 0.5, 0.5]], "relaxed_in": "r²SCAN", "starting_structure": "a calculated one from the Alexandria database"}, "values": {"filled_shells": {"Cu 3d": {"electrons_per_atom": 9.8, "centre_eV": -2.97, "lower_mark_eV": -4.9, "upper_mark_eV": -1.9}, "Au 5d": {"electrons_per_atom": 9.7, "centre_eV": -4.88, "lower_mark_eV": -6.4, "upper_mark_eV": -2.4}, "Al 3p": {"electrons_per_atom": 2.6, "centre_eV": -4.48, "lower_mark_eV": -8.2, "upper_mark_eV": -0.8}}, "states_at_the_fermi_level_per_eV_per_atom": 0.27, "mean_states_per_eV_per_atom_in_ranges_from_the_fermi_level": {"−1.5 to 0 eV": 0.32, "−0.3 to 0 eV": 0.29, "0 to 0.3 eV": 0.27, "0 to 1.5 eV": 0.25}, "shares_at_the_fermi_level_percent": {"Cu 3d": 18, "Al 3p": 12, "Au 5d": 10, "the rest": 60}, "states_at_the_fermi_level_per_eV_per_atom_of_its_element": {"Cu 3d": 0.097, "Au 5d": 0.074, "Al 3p": 0.27}}, "ground_state": {"method": "r²SCAN", "program": "our DFT code", "energy_above_hull_meV_per_atom": 30, "magnetic_order": "none"}, "notes_on_the_results": {"notes": ["Within 1.5 eV of the Fermi level the density of states, per eV and atom and averaged over about 0.1 eV, is highest (0.48) at the lower end of that range. Within 1.5 eV of the Fermi level it is lowest (0.21) at the upper end of that range.", "The rest of the states lies in shells that aren't named, such as most elements' outer s, or in no orbital, as between the atoms. At the Fermi level it is so large that the named shells are a poor description. Most metals' empty p shells aren't projected on, so their neighbours' counts and shares take in part of that weight.", "The remaining notes are on the crystal's structure and ground state.", "Another structure of this formula, one from Alexandria in space group Immm, lies 16 meV per atom below the crystal."]}, "run_times": {"this_property": ["Our DFT code, r²SCAN single point with density of states (8 atoms, 363 k-points, 2,646-point k-mesh for the density of states): 39 s on 4 vCPUs (AMD EPYC)."]}}